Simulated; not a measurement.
{"formula": "LaAgTa2O7", "space_group": "I-4m2", "property": "effective masses", "method": {"name": "r²SCAN without spin–orbit coupling or phonons, as the bare bands' conductivity masses, averaged over each edge's carriers at 300 K", "program": "The DFT code and BoltzTraP2 26.3.1", "known_error": "We have no test on bands as narrow as its holes', whose masses depend strongly on the functional, and whose real carriers often hop as small polarons, while in our tests the electrons' masses of 12 semiconductors were 8% off HSE06's."}, "notes": ["A carrier's mass is the harmonic mean over directions.", "The distance to the next band is the least at one k-point, among the states within 0.1 eV of the edge.", "Spin–orbit coupling on its heavy atoms can change the masses markedly.", "Values are capped at 50 mₑ. A heavier mass is only rough, and the interpolation's noise can make it far too light.", "Coordinates of k are in the reciprocal axes of the conventional cell.", "The remaining notes are on the crystal's structure and ground state.", "r²SCAN puts Cu's and Ag's filled d levels too high, so such a compound's gap is typically 0.8 to 1.5 eV too narrow, and can close.", "With spin–orbit coupling a gap in r²SCAN is usually too narrow, so it needn't be nearer the real one than the gap without."], "values": {"electron_mass_mₑ": 0.56, "electron_masses_by_direction_mₑ": {"in the ab plane": 0.38, "along c": "over 50"}, "electron_density_of_states_mass_mₑ": 1.4, "effective_density_of_conduction_states_at_300_K_per_cm3": 4e+19, "conduction_bottom_at": "zone-boundary point k = (0, 0, 1)", "distance_to_the_next_conduction_band_eV": 0.05, "hole_mass_mₑ": 7.5, "hole_masses_by_direction_mₑ": {"in the ab plane": 6.4, "along c": 11}, "hole_density_of_states_mass_mₑ": 13, "effective_density_of_valence_states_at_300_K_per_cm3": 1.2e+21, "valence_top_at": "Γ", "distance_to_the_next_valence_band_eV": 0.0}, "structure": {"cell": {"a": 3.886, "c": 21.496}, "sites": [["Ag", "2a", 0, 0, 0], ["La", "2c", 0, 0.5, 0.25], ["Ta", "4f", 0, 0.5, 0.6446], ["O", "2d", 0, 0.5, 0.75], ["O", "4e", 0, 0, 0.1637], ["O", "4e", 0, 0, 0.3352], ["O", "4f", 0, 0.5, 0.5613]], "relaxed_in": "r²SCAN", "starting_structure": "a calculated one from the Materials Project"}, "ground_state": {"method": "r²SCAN", "program": "dft", "energy_above_hull_meV_per_atom": 57, "magnetic_order": "none"}, "notes_on_the_results": {"notes": ["The conduction band comes within 0.02 eV of its bottom at Γ too.", "Electrons, whose edge lies at the zone-boundary point k = (0, 0, 1): 0.38 mₑ in the ab plane and 5100 along c, with a harmonic mean of 0.56. Their band comes within 0.02 eV of that edge at Γ, where the gap counts as direct. Their density-of-states mass, with all bands and valleys, is 1.36 mₑ. At the edge's own wavevector, the next band lies 0.06 eV higher. Among the states within 0.1 eV of the edge, that vertical distance falls to about 0.05 eV.", "Two bands meet at the valence top."]}, "run_times": {"this_property": ["r²SCAN single point with band energies, 4 runs (11 atoms, 72 k-points): from 11 s (bands at 1 k-point) to 22 s (bands at 93 k-points) on 4 vCPUs (AMD EPYC), summing to 66 s.", "r²SCAN single point with band energies, 3 runs (11 atoms, 72 k-points): from 12 s (bands at 155 k-points) to 27 s (bands at 320 k-points) on 16 vCPUs (AMD EPYC), summing to 54 s.", "BoltzTraP2, band interpolation and Boltzmann transport (11 atoms, 5 bands, 372 irreducible k-points): 15 s on 4 vCPUs (AMD EPYC).", "Together these used 20 vCPU-minutes."]}}